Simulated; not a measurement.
{"formula": "C18H10CrO5", "space_group": "P-1", "property": "effective masses", "method": {"name": "r²SCAN+rVV10 without spin–orbit coupling or phonons, as the bare bands' conductivity masses, averaged over each edge's carriers at 300 K", "program": "The DFT code and BoltzTraP2 26.3.1"}, "notes": ["A carrier's mass is the harmonic mean over directions.", "The distance to the next band is the least at one k-point, among the states within 0.1 eV of the edge.", "A density-of-states mass gives the effective density of states at 300 K, and can lie under the conductivity mass where a band isn't parabolic.", "Values are capped at 50 mₑ. A heavier mass is only rough, and the interpolation's noise can make it far too light.", "Coordinates of k are in the reciprocal axes of the conventional cell.", "The remaining notes are on the crystal's structure and ground state.", "In a crystal of molecules, the gap in r²SCAN+rVV10 was typically 35 to 45% narrower than by G₀W₀ in our tests."], "structure": {"cell": {"a": 7.203, "b": 9.273, "c": 11.575, "alpha": 78.86, "beta": 79.04, "gamma": 70.52}, "sites": [["Cr", "2i", 0.0539, 0.1484, 0.1454], ["H", "2i", 0.0525, 0.5712, 0.4069], ["H", "2i", 0.1065, 0.8091, 0.1531], ["H", "2i", 0.1724, 0.0601, 0.7073], ["H", "2i", 0.1806, 0.2011, 0.365], ["H", "2i", 0.2835, 0.4325, 0.245], ["H", "2i", 0.2638, 0.3885, 0.7051], ["H", "2i", 0.4002, 0.9366, 0.5982], ["H", "2i", 0.3787, 0.5448, 0.8123], ["H", "2i", 0.4201, 0.8778, 0.1117], ["H", "2i", 0.459, 0.0724, 0.2186], ["C", "2i", 0.0181, 0.9186, 0.6595], ["C", "2i", 0.0232, 0.3538, 0.1359], ["C", "2i", 0.0363, 0.03, 0.7217], ["C", "2i", 0.1236, 0.8932, 0.1996], ["C", "2i", 0.1659, 0.1557, 0.9907], ["C", "2i", 0.1644, 0.1162, 0.3184], ["C", "2i", 0.1855, 0.8366, 0.5787], ["C", "2i", 0.1879, 0.8021, 0.9041], ["C", "2i", 0.2041, 0.5746, 0.3826], ["C", "2i", 0.2707, 0.6626, 0.4403], ["C", "2i", 0.301, 0.932, 0.1766], ["C", "2i", 0.3234, 0.041, 0.238], ["C", "2i", 0.3329, 0.4995, 0.2926], ["C", "2i", 0.3692, 0.8546, 0.5559], ["C", "2i", 0.4108, 0.4015, 0.6809], ["C", "2i", 0.4624, 0.6752, 0.4108], ["C", "2i", 0.4752, 0.4878, 0.74], ["C", "2i", 0.4763, 0.2281, 0.5275], ["O", "2i", 0.0038, 0.4837, 0.1314], ["O", "2i", 0.1366, 0.7393, 0.5257], ["O", "2i", 0.2376, 0.1577, 0.892], ["O", "2i", 0.3061, 0.2163, 0.5481], ["O", "2i", 0.3428, 0.771, 0.9345]], "relaxed_in": "r²SCAN+rVV10", "starting_structure": "a measured one from the Crystallography Open Database"}, "values": {"electron_mass_mₑ": 4.7, "electron_masses_by_direction_mₑ": {"at 2° from [1−10]": 2.1, "at 21° from [110]": 10, "at 16° from the normal to the ab plane": 16}, "electron_density_of_states_mass_mₑ": 4.1, "effective_density_of_conduction_states_at_300_K_per_cm3": 2.1e+20, "conduction_bottom_at": "zone-boundary point k = (0.5, 0.5, 0.5)", "distance_to_the_next_conduction_band_eV": 0.25, "hole_mass_mₑ": "over 50", "hole_masses_by_direction_mₑ": {"at 14° from [1−1−1]": 35, "at 26° from [1−11]": "over 50", "at 19° from a": "over 50"}, "hole_density_of_states_mass_mₑ": 19, "effective_density_of_valence_states_at_300_K_per_cm3": 2.1e+21, "valence_top_at": "Γ", "distance_to_the_next_valence_band_eV": 0.02}, "ground_state": {"method": "r²SCAN+rVV10", "program": "dft", "energy_above_hull_meV_per_atom": 320, "magnetic_order": "none"}, "notes_on_the_results": {"notes": ["Holes, whose edge lies at Γ: 35.3 mₑ at 14° from [1−1−1], 120 at 26° from [1−11] and 240 at 19° from a, with a harmonic mean of 74. Their density-of-states mass, with all bands and valleys, is 19.1 mₑ. At the edge's own wavevector, the next band lies 0.06 eV lower. Among the states within 0.1 eV of the edge, that vertical distance falls to about 0.02 eV.", "The remaining notes are on the crystal's structure and ground state.", "Its volume ends 5% smaller than in the measured structure from which it began. The calculation leaves out thermal and zero-point expansion."], "on_the_method": {"known_error": "We have no test on crystals of molecules or on bands as narrow as its electrons' and holes', whose masses depend strongly on the functional, and whose real carriers often hop as small polarons."}}, "run_times": {"this_property": ["r²SCAN+rVV10 single point with band energies, 5 runs (68 atoms, 12 k-points): from 33 s (bands at 1 k-point) to 2.5 min (bands at 320 k-points) on 16 vCPUs (Intel Xeon), summing to 8.2 min.", "BoltzTraP2, band interpolation and Boltzmann transport (68 atoms, 8 bands, 300 irreducible k-points): 3 s on 4 vCPUs (Intel Xeon).", "Together these used 2.2 vCPU-hours."]}}